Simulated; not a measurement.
{"formula": "TiRuGe", "space_group": "Ima2", "property": "electric field gradients and quadrupole couplings", "method": {"name": "r²SCAN", "program": "dft", "known_error": "In our tests on 74 crystals, 83 quadrupole couplings of various elements lay typically 10% from the measured ones, and within 25% four times in five, though small ones can be far off."}, "notes": ["The gradients are for atoms at rest. Vzz is the tensor's principal value of largest size. A coupling is the size of eQVzz/h, for the isotope's tabulated quadrupole moment Q (Stone, IAEA, INDC(NDS)-0833, 2021). A site's number counts its element's sites in the structure's order."], "caution": "The crystal's structure or ground state is in some doubt; see the notes after the results.", "values": {"sites": {"Ti1": {"Vzz_1e21_V_per_m2": -2.26, "asymmetry": 0.24, "Vzz_axis": "at 86° to its shortest bond (to Ge)", "isotope": "49Ti", "quadrupole_coupling_size_MHz": 13.5, "highest_NQR_line_MHz": 2.88}, "Ti2": {"Vzz_1e21_V_per_m2": 1.26, "asymmetry": 0.01, "Vzz_axis": "at 58° to its shortest bond (to Ge)", "isotope": "49Ti", "quadrupole_coupling_size_MHz": 7.54, "highest_NQR_line_MHz": 1.62}, "Ti3": {"Vzz_1e21_V_per_m2": -3.6, "asymmetry": 0.43, "Vzz_axis": "at 63° to its shortest bond (to Ge)", "isotope": "49Ti", "quadrupole_coupling_size_MHz": 21.5, "highest_NQR_line_MHz": 4.52}, "Ru1": {"Vzz_1e21_V_per_m2": 4.91, "asymmetry": 0.11, "isotope": "101Ru", "quadrupole_coupling_size_MHz": 54.6, "highest_NQR_line_MHz": 16.3}, "Ru2": {"Vzz_1e21_V_per_m2": 2.93, "asymmetry": 0.47, "isotope": "101Ru", "quadrupole_coupling_size_MHz": 32.6, "highest_NQR_line_MHz": 9.39}, "Ge1": {"Vzz_1e21_V_per_m2": -6.73, "asymmetry": 0.48, "isotope": "73Ge", "quadrupole_coupling_size_MHz": 31.9, "highest_NQR_line_MHz": 5.22}, "Ge2": {"Vzz_1e21_V_per_m2": 4.48, "asymmetry": 0.09, "isotope": "73Ge", "quadrupole_coupling_size_MHz": 21.2, "highest_NQR_line_MHz": 3.54}}}, "structure": {"cell": {"a": 7.189, "b": 11.316, "c": 6.558}, "sites": [["Ti", "4b", 0.25, 0.0015, 0], ["Ti", "4b", 0.25, 0.2275, 0.3481], ["Ti", "4b", 0.25, 0.6942, 0.8838], ["Ru", "4a", 0, 0, 0.3311], ["Ru", "8c", 0.04, 0.6259, 0.208], ["Ge", "4b", 0.25, 0.0363, 0.5901], ["Ge", "8c", 0.0059, 0.6673, 0.5802]], "relaxed_in": "r²SCAN", "starting_structure": "a calculated one from the Materials Project"}, "ground_state": {"method": "r²SCAN", "program": "dft", "energy_above_hull_meV_per_atom": 7, "magnetic_order": "none"}, "notes_on_the_results": {"notes": ["At Ru1, Ru2, Ge1 and Ge2, a coarser mesh of k-points may change the gradient by up to a quarter, or by 0.04 × 10²¹ V/m² where it is small.", "The remaining notes are on the crystal's structure and ground state.", "Learned potentials relaxed some other structures of this formula and put them higher, and DFT didn't calculate them, so one may still be lower."]}, "run_times": {"this_property": ["r²SCAN single point with electric field gradients, 2 runs (18 atoms): 18 s (384 k-points) and 51 s (720 k-points) on 16 vCPUs (AMD EPYC)."]}}